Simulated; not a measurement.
{"formula": "YTa3N6", "space_group": "P2_1/m", "property": "point defect", "of": {"defect": "Y vacancy"}, "method": {"name": "r²SCAN supercell at one k-point, searched from several starting structures in PBEsol, corrected for its size, and set against HSE06's band edges", "program": "VASP 6.6.1, with our DFT code for the band edges and the permittivity, our DFT code for the search for higher spins, and pydefect 0.10.1 for the correction", "known_error": "This sort of defect wasn't checked systematically, but donors' levels deeper than 0.1 eV were 0.4 eV from measured ones on average, and anion vacancies' 0.6 eV, and localised holes were up to 0.8 eV too deep; formation energies were 0.5 eV off for Schottky and Frenkel pairs, nearly all in halides, and a like calculation of neutral oxygen vacancies was 0.8 eV off."}, "notes": ["Charges from +3 to −3 were calculated, in a supercell of 80 atoms whose images lie 10.3 Å apart. There, at one mean-value k-point, away from Γ, VASP relaxed 49 defect structures with PBEsol, and then, with r²SCAN, the best at each charge that the defect held. A relaxation stops, often at its first step in the second functional, once it is predicted to gain under 4 meV more in the first or 8 meV in the second, and that gain is counted. One that runs out of steps may have up to 50 meV left. The size correction (after Kumagai and Oba) uses a static permittivity taken as 55 to over 200 by axis. In our DFT code's perturbation theory with r²SCAN a polar vibration is too near zero in frequency to fix the permittivity, and that vibration is taken as real and very soft.", "At a charge of −1 or above, the vacancy's holes can bond the anions around it in many ways. So further starting structures brought those anions together, or moved one towards the empty site. The most promising new structures, if any, were also relaxed in r²SCAN, and count where it finds them clearly lower. A still lower one isn't ruled out.", "Only the nearest neighbours are listed, so longer bonds may be left out."], "caution": "Some of these results are doubtful; see the notes after them.", "values": {"host_band_gap_eV": 1.29, "stable_charges": [3, -3], "transition_levels": [{"charges": "+3/-3", "above_valence_band_eV": 0.71, "below_conduction_band_eV": 0.59}], "formation_energy_with_fermi_level_at_valence_band_top_eV": {"+3": 0.94, "+2": 2.04, "+1": 2.75, "0": 3.9, "-1": 4.53, "-3": 5.17}, "formation_energy_with_fermi_level_in_mid_gap_eV": 2.88, "growth_for_these_energies": {"chemical_potentials_from_elements_at_0_K_eV": {"Y": -4.18}, "in_equilibrium_with": ["the phases into which the crystal would decompose, in its place", "solid Ta₃N₅ from the Materials Project", "solid YTa₂N₄ from OQMD"]}, "capture_of_a_carrier": {"charge_before": 2, "captures": "hole", "zero_phonon_line_eV": 1.1, "relaxation_energy_eV": null, "mean_phonon_energy_meV": null, "huang_rhys_factor": null, "classical_barrier_to_nonradiative_capture_eV": null, "emission_peak_if_radiative_eV": null, "emission_width_at_300_K_eV": null}}, "structure": {"cell": {"a": 8.531, "b": 3.151, "c": 8.862, "beta": 107.64}, "sites": [["Y", "2e", 0.0761, 0.25, 0.1959], ["Ta", "2e", 0.1641, 0.25, 0.5853], ["Ta", "2e", 0.4849, 0.25, 0.3273], ["Ta", "2e", 0.6807, 0.25, 0.0098], ["N", "2e", 0.1389, 0.25, 0.9496], ["N", "2e", 0.3866, 0.25, 0.5332], ["N", "2e", 0.4719, 0.25, 0.0956], ["N", "2e", 0.6928, 0.25, 0.767], ["N", "2e", 0.7542, 0.25, 0.2732], ["N", "2e", 0.9259, 0.25, 0.5918]], "relaxed_in": "r²SCAN", "starting_structure": "a calculated one from the Alexandria database"}, "ground_state": {"method": "r²SCAN", "program": "our DFT code", "energy_above_hull_meV_per_atom": 58, "magnetic_order": "none"}, "notes_on_the_results": {"notes": ["Aligned by the mean electrostatic potential, HSE06's valence-band top lies 0.39 eV below r²SCAN's, and its conduction-band bottom 0.07 eV above r²SCAN's, whose gap is 0.84 eV with the supercell's settings. These values leave out spin–orbit coupling, which narrows the ground state's gap by 0.02 eV. Unless it is said below, a deep level stays put while those edges move, so its depth changes by that edge's shift.", "The level (+3/−3) takes more than one electron at once (negative U), and there the charge +2 lies 0.40 eV higher, +1 lies 0.40 eV higher, 0 lies 0.84 eV higher, −1 lies 0.76 eV higher and −2 lies 0.54 eV higher with its hole self-trapped (and its self-interaction taken out).", "At a charge of −3, its 7 nearest N (at first 2.40 to 2.47 Å away) move about 0.1 Å outwards. At a charge of +3, one N atom nearby moves 1.9 Å, and then has 2 N at 1.32 Å.", "At a charge of −1 it or the atoms near it can rearrange, but the best such structure that was found misses being stable by 0.76 eV where it comes nearest: one N atom nearby moves 1.2 Å towards the site, and then has 1 N at 1.44 Å.", "By these energies the crystal can't form from N₂ at 1000 K and 1 bar (−1.03 eV for N), so, of the growths that its competing phases allow, the one that needs the least of that gas is taken, whether or not it is the best. These energies put the crystal 58 meV per atom above its competing phases of other formulas, so it is taken as level with them, which narrows the chemical potentials' range or fixes them.", "Where a closed shell's last filled and first empty orbitals lay close in energy and were at least partly localised, our DFT code relaxed it in r²SCAN both without spin and as a triplet. For the charge of +1, where they lay 0.46 eV apart, the triplet was then relaxed in VASP too, and there it lies 0.28 eV lower than the closed shell, and so takes its place. No state with opposed spins and no net moment was sought.", "The energy for the charge of −2 is that of a trapped hole, with its self-interaction taken out.", "At a charge of +2 the defect can capture a hole from the valence-band top, which frees 1.10 eV. The energy that the atoms then give to phonons is uncertain, since before they move the captured carrier may lie partly in a band, so it isn't given, and nor is what follows from it. Any error in HSE06's gap passes into these energies. This capture is at the level (+3/+2), 1.10 eV above the valence-band top and 0.19 eV below the conduction-band bottom. That isn't among the levels above, since the state at a charge of +2 misses being stable by 0.40 eV where it comes nearest. In that state, with one unpaired electron and 68% of the atoms' spin on two N, one N atom nearby moves 1.2 Å towards the site, and then has 1 N at 1.19 Å, while one other N atom moves 0.9 Å towards the site.", "With the Fermi level at the valence-band top, the formation energy is 5.01 eV at a charge of −2. By these runs that charge is never stable.", "No growth is in equilibrium with so unstable a crystal. Its own atoms' chemical potentials are on average 0.06 eV higher than those that are used, and one element's may be many times that, which would shift the formation energies, but not the levels.", "The remaining notes are on the crystal's structure and ground state.", "At its size, the gap in r²SCAN is typically 20 to 40% too narrow, by our tests, and can be under half the real one."]}, "run_times": {"this_property": ["Our DFT code, HSE06 single point with band energies (20 atoms, 70 k-points, bands at 1 k-point): 2.0 min on 16 vCPUs (AMD EPYC).", "Our DFT code, HSE06 single point (20 atoms, 70 k-points): 1.9 min on 16 vCPUs (AMD EPYC).", "Our DFT code, r²SCAN single point with band energies (20 atoms, 108 k-points, bands at 4 k-points): 17 s on 4 vCPUs (AMD EPYC).", "Our DFT code, r²SCAN DFPT Γ-point phonons, permittivity and Born charges with their ground state (20 atoms, 90 k-points, further k-points of its own for the field's response): 2.9 min on 16 vCPUs (AMD EPYC).", "Our DFT code, r²SCAN DFPT Γ-point phonons with their ground state (20 atoms, 384 k-points): 2.7 min on 16 vCPUs (AMD EPYC).", "pydefect, finite-size charge corrections, 62 runs: 2 to 6 s each on 4 vCPUs, summing to 2.3 min.", "Our DFT code, r²SCAN relaxation of a supercell's atoms, to compare its spins, 2 runs (79 atoms, 1 k-point): 77 s (3 steps) and 5.4 min (spin-polarised, 6 steps) on 4 vCPUs (Intel Xeon).", "Its runs, timed or not, include those on the perfect crystal, and any on an element, but not those behind its hull of competing phases."]}}